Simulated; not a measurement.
{"formula": "CdZnSe2", "space_group": "P3m1", "property": "band gap under pressure", "method": {"name": "r²SCAN+rVV10, from cells of slightly less and more volume with the shape and atoms relaxed, at 0 K", "program": "dft", "known_error": "In our tests of r²SCAN on nine mostly stiff crystals without moments, the gap's dE/d ln V was on average 1.0 eV from the measured one and its dE/dP 7 meV per GPa, though a soft crystal's error per GPa can be many times that."}, "notes": ["The remaining notes are on the crystal's structure and ground state.", "The gap in r²SCAN+rVV10 is typically 20 to 30% too narrow, by our tests."], "structure": {"cell": {"a": 4.13, "c": 6.857}, "sites": [["Cd", "1a", 0, 0, 0], ["Zn", "1b", "1/3", "2/3", 0.492], ["Se", "1a", 0, 0, 0.3836], ["Se", "1b", "1/3", "2/3", 0.8476]], "relaxed_in": "r²SCAN+rVV10", "starting_structure": "a calculated one from the Open Quantum Materials Database"}, "values": {"gap_slope_with_pressure_meV_per_GPa": 39.3, "gap_slope_with_log_volume_eV": -2.3, "least_direct_gap_slope_with_log_volume_eV": -2.3, "hydrostatic_bulk_modulus_GPa": 58.4}, "ground_state": {"method": "r²SCAN+rVV10", "program": "dft", "energy_above_hull_meV_per_atom": 29, "band_gap_eV": 1.22, "magnetic_order": "none"}, "notes_on_the_results": {"notes": ["With 2% less and more volume (steps of 0.02 in ln V), and the shape and atoms relaxed, the pressure changes by +1.22 and −1.12 GPa, which is a bulk modulus of 58.4 GPa. Each 1% of volume changes a by 0.37% and c by 0.25%.", "The r²SCAN+rVV10 gap changes by +46 meV when squeezed and by −46 meV when stretched, so dE/d ln V is −2.30 eV and dE/dP is 39.3 meV per GPa.", "The gap stays direct, so the least direct gap has nearly the same slope.", "The remaining notes are on the crystal's structure and ground state.", "Another structure of this formula, one built by analogy in space group I-42d, lies 25 meV per atom below the crystal."]}, "run_times": {"this_property": ["r²SCAN+rVV10 relaxation in a fixed cell, 5 runs (4 atoms, 450 k-points): from 13 s (2 steps) to 17 s (3 steps) on 4 vCPUs (AMD EPYC), summing to 75 s.", "r²SCAN+rVV10 single point with band energies, 3 runs (4 atoms, 144 k-points, bands at 46 k-points): 8 to 9 s each on 4 vCPUs (AMD EPYC), summing to 25 s.", "Together these used 6.7 vCPU-minutes."]}}